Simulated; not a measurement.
{"formula": "LiCe2HO3", "space_group": "Immm", "property": "phonon spectrum", "method": {"name": "harmonic phonons by finite displacements in r²SCAN", "program": "The DFT code for the forces and phonopy 4.13 for the interpolation, with our own scripts for the force constants and sums", "known_error": "Our tests against measurement had no spectrum whose electrons changed their state."}, "notes": ["Wavevectors q are in the reciprocal axes of the conventional cell.", "The remaining notes are on the crystal's structure and ground state.", "r²SCAN leaves the 4f electron of trivalent Ce at the Fermi level, which can make an insulator a metal. A partly filled 4f shell has several states in r²SCAN, and a calculation can end in one that is up to 0.1 eV per atom above the lowest.", "Beside the open 4f shell of trivalent Ce, Eu or Yb, the gap in r²SCAN usually opens at the 4f levels, and was 4 to 8 times too narrow in our tests on five oxides.", "r²SCAN can choose the wrong magnetic order, or give one to a crystal that really has none."], "caution": "Some of these results are doubtful; see the notes after them.", "structure": {"cell": {"a": 3.505, "b": 3.734, "c": 12.737}, "sites": [["Li", "2a", 0, 0, 0], ["Ce", "4i", 0, 0, 0.363], ["O", "2d", 0.5, 0, 0.5], ["O", "4i", 0, 0, 0.1771], ["H", "2b", 0, 0.5, 0.5]], "relaxed_in": "r²SCAN", "starting_structure": "a calculated one from the Materials Project"}, "values": {"has_imaginary_modes": null, "highest_frequency_cm-1": null, "mean_frequency_cm-1": null, "zero_point_energy_meV_per_atom": null, "vibrational_entropy_J_per_K_mol_atoms": null, "isochoric_heat_capacity_J_per_K_mol_atoms": null}, "ground_state": {"method": "r²SCAN", "program": "dft", "energy_above_hull_meV_per_atom": 1, "magnetic_order": "ferromagnetic", "kind_of_order_is_decided_in_this_method": false}, "notes_on_the_results": {"notes": ["The spectrum isn't settled, since shifts of the atoms by about 0.003 Å changed the energy or the moments by more than harmonic forces allow.", "So the following numbers, which the forces give all the same, don't count as values. They may be far off, and show neither that the crystal is stable nor that it would distort. They were found by frozen waves at 6 distinct wavevectors, interpolated by phonopy from a superlattice that is at least 7 Å across. In its magnetic state the force constants repeat in a cell 2 times the primitive one, in which modes are counted. The lowest mode is 56 cm⁻¹ at q = (0, 1/4, 1/4).", "The modes are counted in a larger cell than the crystal's primitive one, and each wave holds several of the crystal's own. So Γ, the zone's boundary and a wave that doubles the cell are here the larger cell's, and no frequency counts as the crystal's value at one of those. At Γ the optical modes are at 81, 87, 88, 101, 102, 114, 164, 170, 178, 188, 189, 215, 224, 225, 228, 235, 247, 269, 284, 293, 323, 328, 335, 342, 391, 395, 405, 457, 467, 480, 537, 632, 688, 719, 772, 965, 1017, 1423 and 1427 cm⁻¹. The whole spectrum's top is 1436 cm⁻¹.", "On the zone's boundary, where a wave doubles the cell, the lowest mode at each point is 56 cm⁻¹ at q = (0, 1/4, 1/4), 64 cm⁻¹ at q = (0, 1/4, 3/4), 70 cm⁻¹ at q = (0, 0, 1), 82 cm⁻¹ at q = (1/2, 0, 1/2) and 102 cm⁻¹ at q = (1/2, 1/4, 1/4). The softest has 92% of its kinetic energy on Ce, and moves the atoms mostly along a. Ce moves furthest.", "The sums over the zone give a mean frequency of 388 cm⁻¹, a zero-point energy of 72.1 meV per atom, and at 298 K an entropy of 21.2 and a heat capacity of 18.7 J/(K·mol of atoms). The lowest gap in the spectrum runs from 575 to 632 cm⁻¹.", "The remaining notes are on the crystal's structure and ground state.", "The magnetic order is undecided, since the lowest states are too close to rank with confidence.", "A distortion to a lower symmetry shifts atoms by up to 0.06 Å, which is averaged out in the structure that is given."]}, "run_times": {"this_property": ["r²SCAN single point, 107 runs (spin-polarised): from 2.1 min (14 atoms, 288 k-points) to 2.1 h (28 atoms, 144 k-points) on 16 vCPUs, summing to 78 h.", "r²SCAN single point, with its SCF unconverged, 11 runs (spin-polarised): from 5.0 min (14 atoms, 288 k-points) to 16 min (28 atoms, 144 k-points) on 16 vCPUs, summing to 96 min.", "phonopy, phonon spectrum and thermal properties from given force constants (14 atoms): 3 s on 4 vCPUs (AMD EPYC).", "Together these used 1273 vCPU-hours."]}}